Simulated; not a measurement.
{"formula": "V5Mn3", "space_group": "P4/mmm", "property": "magnetocrystalline anisotropy and orbital moments", "method": {"name": "r²SCAN with spin–orbit coupling, in the projected form, by second variation, summed by tetrahedra", "program": "dft", "known_error": "On 20 ferromagnetic metals in our tests, given their measured structures and orders, it had the measured easy direction for 16 and the anisotropy constant within a factor of two for 10, but another order can reverse its sign. r²SCAN has no unique form for spins that can tilt. On 60 random magnets with small cells, in the DFT code but with smearing, older PAW data and coarser k-meshes, the spin–orbit part in its multicollinear form, which we trust less, differed from the projected form's by a median of 21%, and had the other sign for 6. In the projected form, second variation came within 10% of self-consistent runs for 56 of the 58 of those that had both."}, "notes": ["The anisotropy is for 0 K, and includes the dipolar energy. We haven't tested the orbital moments against measurements.", "The remaining notes are on the crystal's structure and ground state.", "r²SCAN can give a metal moments that are too large, or that the real one lacks, and can choose the wrong order.", "r²SCAN's large moments on V made several metals' volumes over 5% too large in our tests."], "structure": {"cell": {"a": 2.924, "c": 11.818}, "sites": [["V", "1a", 0, 0, 0], ["V", "2g", 0, 0, 0.2469], ["V", "2h", 0.5, 0.5, 0.378], ["Mn", "1b", 0, 0, 0.5], ["Mn", "2h", 0.5, 0.5, 0.1243]], "relaxed_in": "r²SCAN", "starting_structure": "a calculated one from the Open Quantum Materials Database"}, "values": {"anisotropy_constant_MJ_per_m3": -0.046, "anisotropy_energy_meV_per_magnetic_atom": -0.0036, "easy_plane_at_right_angles_to": "c", "direction_is_clear_of_the_k_point_error": true, "orbital_moments_μB": {"spins along c": {"V1": -0.023, "V2": -0.019, "V3": -0.016, "Mn1": 0.008, "Mn2": 0.01}, "spins along a": {"V1": -0.023, "V2": -0.019, "V3": -0.016, "Mn1": 0.009, "Mn2": 0.01}}}, "ground_state": {"method": "r²SCAN", "program": "dft", "energy_above_hull_meV_per_atom": null, "magnetic_order": "ferrimagnetic"}, "notes_on_the_results": {"notes": ["In the calculated order, spins are opposed in all of the Mn1–V3 pairs at 2.52 Å and in all of the Mn2–V2 pairs at 2.53 Å. An element's sites are numbered as they come in the structure. The real crystal's pattern can be another.", "Spin–orbit coupling is added to the collinear state by second variation. In r²SCAN the spin moments within atomic spheres are V1 1.58, V2 1.19, V3 −1.03, Mn1 1.73, Mn2 −2.04 μB. The magnetic atoms are taken to be those of V1, V2, V3, Mn1 and Mn2.", "The spins lie in the plane at right angles to c. Along c they cost 0.0036 meV per magnetic atom more, so K = −0.046 MJ/m³, to within about 0.007 from the k-points and how they are summed.", "In meV per magnetic atom, the energy along a less that along c is made of −0.0008 from spin–orbit coupling in second variation with smearing, −0.0010 from removing the smearing and −0.0018 from the dipolar fields between the atoms (without a sample's shape). Half the change in each element's spin–orbit energy is V +0.0004, Mn −0.0012. That splits what two elements cause together equally between them, and would add up to the first part if second order were exact. The shares leave out what removing the smearing adds, so they are at best a rough guide to which element causes the anisotropy.", "Orbital moments are means over a site's atoms, projected on orthogonalised (Löwdin) atomic orbitals, in second variation, and positive where parallel to the atom's spin.", "The dipolar part is summed over the spin density of the run without spin–orbit coupling. It leaves out each atom's field on itself, taking an atom to be all the points that lie nearest to it. With touching spheres as the atoms, it would be −0.0019 meV per magnetic atom, in place of −0.0018.", "In its projected form, r²SCAN sees the spin density only along the direction that is being tested, so a tilt of the spins away from that direction has no exchange field.", "The finest k-mesh has 3,200 points. The directions' energies are summed on it by tetrahedra, which have no smearing but converge more slowly with the k-mesh. The density, the spin and orbital moments and the elements' shares have a Gaussian smearing of 0.1 eV. The PAW data and the cutoff, of 528 eV, are the defaults of the DFT code.", "The remaining notes are on the crystal's structure and ground state.", "The energy above the hull isn't given."]}, "run_times": {"this_property": ["r²SCAN single point (8 atoms, 400 k-points, spin-polarised): 14 s on 4 vCPUs (Intel Xeon).", "NumPy and SciPy, dipolar sum over the spin density: 3 s on 4 vCPUs (Intel Xeon).", "r²SCAN single point with force-theorem magnetic anisotropy, continued from the converged state (8 atoms, 400 k-points, 3,200-point k-mesh for the non-self-consistent bands, spin-polarised): 1.9 min on 4 vCPUs (Intel Xeon).", "Together these used 8.7 vCPU-minutes."]}}